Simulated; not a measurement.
{"formula": "Ba5Au5Zn2", "space_group": "C2/m", "property": "relaxed structure and formation energy", "method": {"name": "r²SCAN", "program": "dft", "known_error": "On alloys and other crystals with few anions or none in our tests, it missed measured formation enthalpies by 0.05 eV per atom and volumes by 1.5% on average. Its competing phases and elements may have used any of our builds. Put on one zero, their energies agreed within 0.13 meV per atom in nine of ten, but about one magnetic run in fifty ended in another state."}, "notes": ["A learned potential took the relaxation's first steps, and DFT finished it. No distortion of lower symmetry was looked for, except any that an order of spins or orbitals brings, so the crystal may be unstable against one.", "The values with spin–orbit coupling rest on a further run, with no atom moved. All the others leave it out.", "The hull is built from a list of measured and predicted phases of these elements, in the same method. Most of those were relaxed by a learned potential and then loosely by DFT, which in a few left the potential's cell as it was.", "In our tests the cohesive energies of 22 transition metals missed by 0.4 eV per atom on average, and a compound carries its elements' errors in proportion.", "The states at the Fermi level are averaged over about 0.1 eV.", "A label such as Ba1 counts that element's sites, in the structure's order.", "The formation energy is relative to bcc Ba, fcc Au and hcp Zn.", "Our list of phases has no other structure of this formula, so none was compared."], "structure": {"cell": {"a": 17.163, "b": 4.464, "c": 12.979, "beta": 131.64}, "sites": [["Ba", "2a", 0, 0, 0], ["Ba", "4i", 0.3205, 0, 0.421], ["Ba", "4i", 0.3773, 0, 0.182], ["Au", "2c", 0, 0, 0.5], ["Au", "4i", 0.0738, 0, 0.3206], ["Au", "4i", 0.2988, 0, 0.8533], ["Zn", "4i", 0.3815, 0, 0.7347]], "relaxed_in": "r²SCAN", "before_relaxation": {"source": "a calculated one from the Alexandria database", "space_group": "C2/m", "cell": {"a": 17.357, "b": 4.494, "c": 13.111, "beta": 131.43}, "sites": [["Ba", "2a", 0, 0, 0], ["Ba", "4i", 0.3194, 0, 0.421], ["Ba", "4i", 0.3765, 0, 0.1799], ["Au", "2c", 0, 0, 0.5], ["Au", "4i", 0.0714, 0, 0.3219], ["Au", "4i", 0.2977, 0, 0.8538], ["Zn", "4i", 0.3822, 0, 0.7366]]}}, "values": {"formation_energy_eV_per_atom": -0.647, "energy_above_hull_meV_per_atom": 42, "cohesive_energy_eV_per_atom": 3.17, "band_gap_eV": 0.0, "states_at_fermi_level_per_eV_per_atom": 0.7, "unenhanced_sommerfeld_coefficient_mJ_per_K2_per_mol_of_atoms": 1.64, "density_g_per_cm3": 8.05, "volume_Å3_per_atom": 30.97, "magnetic_order": "none", "formation_energy_with_spin_orbit_eV_per_atom": -0.645, "band_gap_with_spin_orbit_eV": 0.0, "states_at_fermi_level_with_spin_orbit_per_eV_per_atom": 0.65, "dimensions_of_bonding": 3, "is_polar": false, "nearest_neighbours_Å": {"Au–Zn": 2.61, "Au–Au": 3.31, "Ba–Au": 3.37, "Ba–Zn": 3.42}, "neighbours": {"Ba1": "4 Zn at 3.42 Å and 6 Au (4 at 3.43 and 2 at 3.45 Å)", "Ba2": "7 Au at 3.37 to 3.51 Å, 3 Zn (2 at 3.43 and 1 at 3.47 Å) and 1 Ba at 3.82 Å", "Ba3": "7 Au at 3.40 to 3.86 Å, 1 Zn at 3.52 Å and 6 Ba at 3.82 to 4.46 Å", "Au1": "2 Au at 3.31 Å and 8 Ba (4 at 3.37 and 4 at 3.86 Å)", "Au2": "2 Zn at 2.61 Å (118° apart), 1 Au at 3.31 Å and 6 Ba at 3.38 to 3.51 Å", "Au3": "1 Zn at 2.70 Å and 7 Ba at 3.43 to 3.53 Å", "Zn": "3 Au (2 at 2.61 and 1 at 2.70 Å) and 6 Ba at 3.42 to 3.52 Å"}, "lowest_mixture_of_other_formulas": [{"formula": "BaAu", "space_group": "Pnma", "share_of_atoms": 0.643, "formation_energy_eV_per_atom": -0.789, "structure_is_from": "the Materials Project"}, {"formula": "Ba3Au4Zn2", "space_group": "C2/m", "share_of_atoms": 0.214, "formation_energy_eV_per_atom": -0.676, "structure_is_from": "Alexandria"}, {"formula": "BaZn5", "space_group": "Cmcm", "share_of_atoms": 0.143, "formation_energy_eV_per_atom": -0.26, "structure_is_from": "the Materials Project"}], "energy_above_that_mixture_meV_per_atom": 42}, "notes_on_the_results": {"notes": ["No lower state came from starting with parallel or opposed spins."]}, "run_times": {"relaxation_and_ground_state": ["The learned potential PET-MAD, first guess at the structure, which DFT may not use (12 atoms): 12 s on 4 vCPUs (Intel Xeon).", "r²SCAN single point, 3 runs (12 atoms): from 15 s (80 k-points, light settings) to 19 s (30 k-points, spin-polarised) on 4 vCPUs (AMD EPYC), summing to 51 s.", "r²SCAN single point, 9 runs: from 7 s (12 atoms, 80 k-points, spin-polarised, light settings) to 39 s (24 atoms, 48 k-points, spin-polarised, light settings) on 16 vCPUs (AMD EPYC), summing to 2.1 min.", "r²SCAN relaxation (12 atoms, 120 k-points, 4 steps): 12 s on 16 vCPUs (AMD EPYC).", "r²SCAN single point with band energies (12 atoms, 135 k-points, bands at 203 k-points): 22 s on 16 vCPUs (AMD EPYC).", "r²SCAN single point with density of states (12 atoms, 60 k-points, 480-point k-mesh for the density of states): 18 s on 16 vCPUs (AMD EPYC).", "r²SCAN+SOC single point with density of states (12 atoms, 60 k-points, 480-point k-mesh for the density of states): 81 s on 16 vCPUs (AMD EPYC).", "Together these used 74 vCPU-minutes."]}}